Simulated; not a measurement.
{"material": "amorphous C₇₀H₃₀ at 2.675 g/cm³", "nominal_atomic_percent": {"C": 70.0, "H": 30.0}, "how_its_cells_were_made": "Learned potentials (NEPs) cooled 6 melts of about 127 atoms (starting temperature 4000 K) at 8.8 K/ps, at the stated density. Of several coolings of each, the amorphous one of lowest energy was annealed by the learned potential PET-MAD. The amorphous ones were 3 from NEP89. VASP, in r²SCAN+rVV10 without spin, then relaxed each glass's atoms at 0 K. Springs hindered gas molecules from forming while it was hot. The density is an input. So fast a quench leaves far more dangling bonds than a real film has, and the composition may really crystallise or unmix.", "cells": 3, "density": {"method": "It's an input.", "g_per_cm3": 2.67}, "pressure": {"method": "The static pressure at that density, in r²SCAN+rVV10 by our DFT code.", "known_error": "It was within 1.5 GPa of VASP's in 19 films. It depends on the quench, and isn't a prediction of a deposited film's stress.", "caution": "Some of these results are doubtful; see the notes after them.", "gpa": 23.2, "notes_on_the_results": {"caution": ["At this density the quenched network is strongly compressed, so the values below aren't those of a film that is free of stress."]}}, "thermal_conductivity": {"method": "Calculated by the harmonic theory of Allen and Feldman, in r²SCAN+rVV10 without spin, by our plane-wave PAW DFT code. That relaxed each cell's atoms again at its volume, to 0.003 eV/Å, and found its force constants by perturbation theory, at 500 eV and the k-point (¼, ¼, ¼). They were interpolated to 4×4×4 wavevectors. The long-ranged forces of the Born charges are left out in every cell, and the levels there are smeared by 0.05 eV. A mode's diffusivity sums its couplings to the others by the heat flux, and we gave that sum's delta function a Gaussian's standard deviation of 2.9 meV, which is four spacings of the lower half of the modes. The modes have Bose–Einstein statistics, and the structure is frozen at every temperature. Anharmonicity, the long free paths of sound waves, any electrons' heat and a film's interfaces are left out.", "known_error": "It failed its check, and can read far too low. For 17 films of silicon nitride, silicon and carbon at room temperature, it gave a median 0.7 of the measured value, and 0.4 to 1.0 for eight in ten. It told them apart no better than one constant does. Hydrogenated silicon came out at a third of the measured value, and a bulk diamond-like carbon at under a tenth. Three carbon films read 0.8 to 1.5 at room temperature, and 0.4 to 0.9 at 100 K.", "numerical_tests": "In tests on ten networks' cells, more k-points moved the value at 300 K by 1% or less, and the Born charges' forces by up to 3%. Twice the atoms raised silicon's by 11%. VASP's force constants, with our own sum, agreed within about 1% in one cell.", "cautions": ["Some of these results are doubtful; see the notes after them."], "at_300_k_w_per_m_k": 2.03, "its_standard_error_over_the_cells": 0.07, "by_cell_at_300_k_w_per_m_k": {"1": 2.15, "2": 2.02, "3": 1.92}, "thermal_diffusivity_at_300_k_mm2_per_s": 1.04, "by_temperature_w_per_m_k": {"100 K": 0.46, "150 K": 0.87, "200 K": 1.29, "250 K": 1.68, "300 K": 2.03, "400 K": 2.57, "500 K": 2.95, "600 K": 3.21}, "notes_on_the_results": {"cautions": ["In every cell, halving or doubling the Gaussian changes the value at 300 K by 13 to 15%.", "In every cell, halving or doubling the Gaussian changes the value at 100 K by 38 to 43%.", "Cell 1: Its response to a field was very uneven, or off by over 10% by the program's estimate, so it was run again without the field."]}}, "minimum_thermal_conductivity": {"method": "Cahill and Pohl's formula, for comparison, with the speeds of sound from Voigt's averages of VASP's r²SCAN+rVV10 elastic constants. For those a learned potential proposed how the ions follow a strain.", "known_error": "For 17 films, the value at 300 K was a median 0.75 of the measured one, and 0.55 to 1.5 for eight in ten. It told them apart no better than one constant does.", "longitudinal_and_transverse_speeds_km_per_s": [14.6, 8.76], "at_300_k_w_per_m_k": 2.0, "at_high_temperature_w_per_m_k": 5.8}, "thermodynamics": {"method": "Our harmonic sums over the same r²SCAN+rVV10 modes of our DFT code, at constant volume.", "known_error": "They weren't checked against measurements. They leave out anharmonicity, expansion, the glass transition and the configurational entropy.", "heat_capacity_j_per_g_k": {"100 K": 0.0772, "150 K": 0.201, "200 K": 0.36, "250 K": 0.54, "300 K": 0.728, "400 K": 1.09, "500 K": 1.4, "600 K": 1.64}, "vibrational_entropy_at_300_k_j_per_k_and_mole_of_atoms": 3.26, "zero_point_energy_mev_per_atom": 225.0}, "vibrations": {"method": "Our sums over the same harmonic r²SCAN+rVV10 modes and Allen–Feldman diffusivities of our DFT code, with the cells pooled. A participation ratio is 1 where all atoms share a mode's energy equally.", "known_error": "They weren't checked against measurements. In four cells of various glasses, VASP's wavenumbers agreed within about 5 cm⁻¹ (root mean square). So small a cell describes the lowest band poorly, and overstates a localised mode's participation ratio.", "columns": ["per cent of the modes", "their mean diffusivity in mm²/s", "per cent of the conductivity at 300 K", "their mean participation ratio at Γ"], "by_wavenumber_per_cm": {"0 to 200": [1.0, 4.287, 14.8, 0.35], "200 to 400": [6.2, 1.494, 29.4, 0.35], "400 to 600": [11.1, 1.001, 26.5, 0.42], "600 to 800": [12.6, 0.872, 17.7, 0.42], "800 to 1000": [11.4, 0.655, 7.4, 0.38], "1000 to 1200": [14.6, 0.367, 3.0, 0.36], "1200 to 1400": [19.9, 0.178, 1.1, 0.32], "1400 to 1600": [10.7, 0.087, 0.2, 0.16], "1600 to 1800": [2.4, 0.025, 0.0, 0.05], "1800 to 2000": [0.1, 0.0, 0.0, 0.02], "2200 to 2400": [0.1, 0.0, 0.0, 0.01], "2800 to 3000": [0.5, 0.0, 0.0, 0.01], "3000 to 3200": [4.2, 0.002, 0.0, 0.01], "3200 to 3400": [4.3, 0.003, 0.0, 0.01], "3400 to 3600": [0.9, 0.0, 0.0, 0.01]}}, "notes_on_the_results": {"remarks": ["3 of the 6 melts ended with crystallites or stacked layers, and are left out."]}, "run_times": ["r²SCAN+rVV10 relaxation, perturbation theory with a field and Allen–Feldman sums in our DFT code (127 atoms): 449 s on 16 vCPUs (AMD EPYC).", "r²SCAN+rVV10 relaxation, perturbation theory and Allen–Feldman sums in our DFT code, 3 runs (127 atoms): 379 to 421 s each on 16 vCPUs (AMD EPYC)."]}